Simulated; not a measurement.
{"fragment": "AlF2I", "formula": "AlF2I", "face": "Al₃Ti(110)", "about": "Part of a network of reactions for the thermal atomic layer deposition of Al3Ti on itself. The slab was cut from the crystal at rev-vdW-DF2's lattice (a = 3.833, c = 8.610 Å), and is 8.1 Å thick, with its lowest 57% of atoms held and Al outermost. In rev-vdW-DF2 it had the lowest surface energy of 23 endings of 9 low-index faces that aren't polar, each in its smallest cell, at chemical potentials midway between those of the film's equilibria with its two neighbouring solids. In rev-vdW-DF2's tests of this slab with Cl, CO and an adatom, a finer k-mesh than the energies' moved an energy of adsorption by up to 0.03 eV (1.9%), a wider cell (where the site was the same) by 0.007 eV (0.5%), and more held layers by 0.07 eV (4.5%), where the percentages are of those energies' mean size.", "method": "Plane-wave PAW DFT. rev-vdW-DF2 made the structures and vibrations, from starts that learned potentials proposed, and r²SCAN+rVV10, optB88-vdW and RPBE are single points on those structures. optB88-vdW is close kin to rev-vdW-DF2, so their agreement shows little, and RPBE has no dispersion, so it binds large fragments too weakly. A star marks what is adsorbed. Each fragment is alone in its cell on a clean face, where a film that grows is crowded and rough. Energies are electronic, with no zero-point energy unless they say so. The slab is Al66Ti18, with its lowest 48 atoms held, in a cell of 1.40 nm² by 25 Å, with a dipole correction. Its k-mesh is 2×2 shifted for structures and 3×3 shifted for energies, which are extrapolated from a Gaussian smearing of 0.2 eV. Each energy had a search for lower electronic states. rev-vdW-DF2's also tested for a magnet, and the other methods have spin only where it found one. Free molecules and solids were relaxed in rev-vdW-DF2 too, in cells and meshes of their own, and each method has one cutoff for them and the slab. Atoms count as bonded within 1.22 times the sum of their covalent radii plus 0.1 Å, and hollows of different stacking aren't told apart. Wavenumbers are with the slab held still, so by the reduced mass the stretch of a bond to one of its atoms is too low, by up to about half where that atom is much the lighter.", "search": "The learned potential PET-MAD relaxed 112 starts, which were made by docking it at random sites. It then tried 64 changes to the lowest. Another learned potential relaxed 144 more starts. DFT relaxed 5 of the proposed structures.", "known_errors": ["Against 9 binding energies of H, O and small molecules on Ru, Rh and Ir, derived from measurements, the mean absolute error was 0.33 eV (29% of the mean size) in rev-vdW-DF2, 0.49 (43%) in r²SCAN+rVV10, 0.33 (29%) in optB88-vdW and 0.29 (25%) in RPBE. In rev-vdW-DF2, all of them were too strong. RPBE's error is mostly that of NH₃ and two alkanes, which it binds too weakly or not at all. In rev-vdW-DF2, 7 differences between them of over 0.2 eV (0.61 on average) were 25% off, and 100% had the right sign. So rev-vdW-DF2 missed our pass mark (0.2 eV and 25%, with differences under 50% off and 85% right in sign). Trends between faces are barely tested. No measured case had a halogen, a precursor or a large ligand, or was on Mo or a compound.", "In all 26 whole reactions that were checked against tabulated enthalpies (of metal halides, carbonyls and RuO₄), all four methods put the way from the gaseous precursor to the film too far uphill, by a mean 1.6 to 1.9 eV a molecule (47% to 57% of the mean size). Their spread doesn't show this error, and how it's shared among the steps is unknown.", "A random 75 early fragments were searched again, about three times as hard and from another seed. In rev-vdW-DF2 that found a state over 0.1 eV lower (3% of a mean formation energy) in 6 of them, by at most 0.8 eV. The larger ones among them had had about 50 to 65 starts on PET-MAD, where later ones have 112."], "first_starts_that_became_something_else_on_PET-MAD": {"AlF2* + I*": 21, "AlF* + F* + I*": 1}, "adsorption_energy_eV": {"reaction": "AlF2I(g) → AlF2I*", "rev-vdW-DF2": -2.28, "r²SCAN+rVV10": -2.5, "optB88-vdW": -2.3, "RPBE": -1.53, "range": "0.97 eV, 45% of their mean size (0.22 eV without RPBE)", "signs": "agree"}, "formation_energy_eV": {"reaction": "Al(solid) + 2 HF(g) + HI(g) → AlF2I* + 1.5 H2(g)", "rev-vdW-DF2": -5.66, "r²SCAN+rVV10": -5.98, "optB88-vdW": -5.98, "RPBE": -4.76, "range": "1.22 eV, 22% of their mean size (0.32 eV without RPBE)", "signs": "agree"}, "desorption": {"about": "Whole, by detailed balance with an ideal gas, assuming that every collision sticks with no barrier, on 15 sites a nm². It may react sooner. The adsorbate's atoms vibrate harmonically on a rigid slab, with imaginary modes and those under 50 cm⁻¹ raised to that, which understates the entropy of what is loosely bound.", "°C": [200, 300, 400], "rev-vdW-DF2_zero_point_change_on_adsorbing_eV": 0.01, "free_energy_of_adsorption_at_10_Pa_eV": {"rev-vdW-DF2": [-0.92, -0.65, -0.38], "r²SCAN+rVV10": [-1.14, -0.87, -0.6], "optB88-vdW": [-0.93, -0.66, -0.39], "RPBE": [-0.16, 0.11, 0.38]}, "log10_rate_constant_per_s": {"rev-vdW-DF2": [-6.0, -2.0, 0.9], "r²SCAN+rVV10": [-8.4, -3.9, -0.8], "optB88-vdW": [-6.2, -2.1, 0.8], "RPBE": [2.0, 4.7, 6.5], "range": [10.4, 8.6, 7.3], "range_without_RPBE": [2.4, 1.9, 1.7]}}, "in_rev-vdW-DF2": {"bonded": "Al to 4 Al and 1 Ti; F to 1 Al (×2)", "bonds_to_the_slab_Å": {"Al1–Ti(s)": [2.72], "Al1–Al(s)": [2.8, 2.8, 3.0, 3.0], "F2–Al(s)": [1.91], "F3–Al(s)": [1.91]}, "own_bonds_Å": {"Al1–F2": 1.84, "Al1–F3": 1.84, "Al1–I4": 2.56}, "bader_charge_e": -1.2, "bader_charges_e": {"Al1": 1.44, "F2": -0.97, "F3": -0.97, "I4": -0.71}, "work_function_eV": {"clean": 4.3, "with_it": 4.77}, "d_band_centre_of_the_bonded_atoms_when_clean_eV": 1.23, "largest_move_of_a_slab_atom_Å": 0.13, "wavenumbers_cm-1": "18 33 73 119 156 192 194 280 302 358 465 483", "poses_and_their_eV_above_it_on_the_structures_mesh": [["Al to 4 Al and 1 Ti; F to 1 Al (×2)", 0.0], ["Al to 4 Al and 1 Ti; F to 1 Al (×2)", 0.06]], "structure_Å": "Al1 0.00 0.00 1.41; F2 -1.11 1.40 1.88; F3 -1.11 -1.40 1.88; I4 1.84 -0.02 3.19; Ti(s) 0.17 0.00 -1.31; Al(s) -1.26 -2.14 0.12; Al(s) 1.54 2.12 -0.05; Al(s) 1.53 -2.12 -0.06; Al(s) -1.26 2.14 0.12"}, "run_times": ["a search for a fragment's poses with the learned potential PET-MAD (88 atoms): 352 s on 16 vCPUs (AMD EPYC).", "relaxations with a learned potential, and not DFT (88 atoms): 17 s on one shared H100.", "rev-vdW-DF2 relaxation of a slab, 6 runs (84 to 88 atoms): 22 to 130 s each on 16 vCPUs (AMD EPYC, Intel Xeon).", "rev-vdW-DF2 single point on a slab, with a search for lower electronic states, 3 runs (84 to 88 atoms): 16 to 228 s each on 16 vCPUs (AMD EPYC).", "r²SCAN+rVV10 single point on a slab, with a search for lower electronic states, 2 runs (84 to 88 atoms): 87 to 149 s each on 16 vCPUs (AMD EPYC, Intel Xeon).", "optB88-vdW single point on a slab, with a search for lower electronic states, 2 runs (84 to 88 atoms): 23 to 26 s each on 16 vCPUs (AMD EPYC).", "RPBE single point on a slab, with a search for lower electronic states, 2 runs (84 to 88 atoms): 21 to 25 s each on 16 vCPUs (AMD EPYC).", "rev-vdW-DF2 force constants of an adsorbate by finite differences in the DFT code (88 atoms): 216 s on 16 vCPUs (AMD EPYC)."]}